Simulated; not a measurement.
{"formula": "Y2MnAl3", "space_group": "P6_3/mmc", "property": "optical response and colour of a metal", "method": {"name": "r²SCAN", "program": "dft", "known_error": "In our tests on 21 metals, its reflectance near 633 nm missed the measured one by 4 percentage points in the median, but by 19 to 28 in copper, TiN and AuAl₂, and in an earlier test by 38 in VN."}, "notes": ["The spectrum is that of independent particles, without local fields or spin–orbit coupling. The free electrons' damping isn't calculated, but taken as 0.1 eV. The transitions between bands are smeared by 0.1 eV, and their lifetimes, which would smooth peaks and dips, are left out.", "A reflectance is a flat surface's at normal incidence, and the colour is that of its mirror reflection in daylight. They and ε are means over polarisations. The film is free-standing and has that mean ε, and the sunlight is AM1.5G. The sphere is far smaller than the wavelength, and a value for a range is a mean over photon energy.", "These are the figures of the magnetic order that is given, and can change much with that order. The plasma energy and colour can be far off if the moments are false.", "The lowest plasmon is taken as the first energy at which ε₁ rises through zero with an ε₂ under 2, or under 5 if that zero is sharp. The strongest peak of energy loss can lie far higher. Over 8 eV ε₁ often grazes zero, so the plasmon can be many eV wide, and another zero could have counted. Its energy hasn't been tested against measurement.", "The remaining notes are on the crystal's structure and ground state.", "r²SCAN can give a metal moments that are too large, or that the real one lacks, and can choose the wrong order."], "values": {"unscreened_plasma_energy_of_free_electrons_eV": 3.11, "least_unscreened_plasma_energy_over_polarisations_eV": 2.82, "polarisation_of_plasmon_and_onset": "along c", "lowest_plasmon_eV": 14.43, "interband_onset_eV": null, "reflectance_percent": {"450 nm": 52, "550 nm": 55, "633 nm": 55, "650 nm": 55}, "permittivity_at_633_nm": {"ε1": -0.19, "ε2": 22}, "interband_ε2": {"0.5 eV": 53, "0.75 eV": 41, "1 eV": 34, "1.25 eV": 25, "1.5 eV": 24, "2 eV": 21, "3 eV": 12, "5 eV": 9.7}, "plasmonic_quality_−ε1/ε2_at_633_nm": 0.01, "colour_CIELAB": {"L*": 79, "a*": 0, "b*": 3, "C*": 3}, "sunlight_absorbed_by_an_opaque_piece_percent": 43, "daylight_through_a_10_nm_film_percent": 23, "width_of_hyperbolic_range_eV": 0.0, "absorption_of_a_small_sphere_in_water_um2_per_um3": {"400 to 700 nm": 16, "700 to 1350 nm": 5.5}, "mean_interband_ε2_from_800_to_2500_nm": 34}, "structure": {"cell": {"a": 5.611, "c": 8.861}, "sites": [["Y", "4f", "1/3", "2/3", 0.061], ["Mn", "2a", 0, 0, 0], ["Al", "6h", 0.8323, 0.6646, 0.25]], "relaxed_in": "r²SCAN", "starting_structure": "a calculated one from the Alexandria database"}, "ground_state": {"method": "r²SCAN", "program": "dft", "energy_above_hull_meV_per_atom": 0, "magnetic_order": "ferromagnetic"}, "notes_on_the_results": {"notes": ["The free electrons' plasma energy is 3.11 eV (2.8 across c and 3.6 along c). The plasmon is given for light polarised along c, where the crystal conducts best. That polarisation's ε₁ first rises through zero at 1.28 eV, but with an ε₂ of 19 that is too damped to count as a plasmon. The lowest zero that is sharp, or has little loss, is the plasmon at 14.43 eV.", "For light polarised along c, the ε₂ of the transitions between bands is already over 1 at 0.3 eV, the lowest energy that is looked at, so no onset is given. A clear window, in which it stays under 1 just above the plasmon, is looked for only where the plasmon lies under 5 eV.", "At 633 nm, by axis, ε is −1.7 + 20i across c and 2.8 + 24i along c.", "The absorption of a small sphere of it in water has no strong, clear peak between 0.5 and 5 eV, but rises to 55 μm² per μm³ by 5 eV. The sphere's plasmon needs ε₁ near −3.5 and a small ε₂.", "From 4.33 eV to 4.80 eV, ε₁ is negative for one polarisation and positive for another, and that is the widest of several such stretches. But to count as hyperbolic it has to be larger in size than ε₂ in both, and no such range is 0.05 eV wide. Within that stretch it comes nearest at 4.44 eV, where ε is −1.4 + 9.1i across c and 0.39 + 9.3i along c."]}, "run_times": {"this_property": ["r²SCAN single point with independent-particle optics (12 atoms, 600 k-points, 152 bands, k·p interpolation between the k-points, spin-polarised): 61 s on 16 vCPUs (AMD EPYC)."]}}